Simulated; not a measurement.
{"series": "Permittivity and gap: rutile TiO₂, as a (101) film clamped to the lattice of an electrode", "what_changes": "the electrode", "about": "These values are gathered from the members' own records, and the series may have further members that aren't given here. A pair of members is compared in the methods that have both. The methods disagree on it if two put it in opposite orders, each by more than any stated margin, and it's otherwise too close to tell if one is within that margin. Signs are counted likewise. A percentage is null where the mean size is within the margin. Agreement between methods doesn't show that they're right.", "quantities": [{"quantity": "1000 over the static permittivity normal to the film", "methods_and_checks": ["DFT in VASP at 0 K, in small ordered cells, from structures that the learned potential PET-MAD proposed. Each functional has its own relaxations. A ferroelectric cell's permittivity is that of one frozen domain. So a dopant or strain that makes it more polar can lower it here, and yet raise it at room temperature, by bringing the Curie point nearer. No such permittivity has a check against measurements. Of the checks against measurements that bear on such cells, r²SCAN+rVV10 passed 1 and missed 3, as the members' records say. Undoped rutile TiO₂ is much too soft here. Its permittivity in r²SCAN+rVV10 is about 270 along a and 440 along c, against a measured 90 and 167 at room temperature, and 115 and 251 at 4 K (Samara and Peercy). So it probably turns polar too readily with strain or dopants. In PBEsol even the stress-free crystal distorts, by its vibration at (½, ½, ¼), which the real one doesn't."], "members": [{"member": "IrO₂", "note": "Its own record lists a doubt.", "r²SCAN+rVV10": 3.0, "PBEsol": 1.5, "LDA": 3.8}, {"member": "MoO₂", "r²SCAN+rVV10": 8.1, "PBEsol": 7.4, "LDA": 6.6}, {"member": "RhO₂", "note": "Its own record lists a doubt.", "r²SCAN+rVV10": 3.1, "PBEsol": 1.6, "LDA": 4.0}, {"member": "RuO₂", "note": "Its own record lists a doubt.", "r²SCAN+rVV10": 3.1, "PBEsol": 1.6, "LDA": 3.9}, {"member": "SnO₂", "note": "By formal charges, its ions' shifts give a polarisation in µC/cm² of 1.2 in r²SCAN+rVV10, 36.8 in PBEsol and 31.7 in the LDA. Its own record lists a doubt.", "r²SCAN+rVV10": 8.2, "PBEsol": 5.4, "LDA": 5.2}, {"member": "WO₂", "r²SCAN+rVV10": 9.9, "PBEsol": 9.8, "LDA": 9.0}], "agreement": {"margin": 0.3, "all methods": {"on_each_member's_sign": {"agree": 6, "disagree": 0}, "on_each_pair's_order": {"agree": 11, "disagree": 0, "too_close_to_tell": 4}}, "PBEsol against r²SCAN+rVV10": {"on_each_member's_sign": {"agree": 6, "disagree": 0}, "on_each_pair's_order": {"agree": 11, "disagree": 0, "too_close_to_tell": 4}, "mean_difference": -1.35, "mean_absolute_difference_as_percent_of_the_mean_size": 22.9, "mean_absolute_difference_in_changes_between_members_as_percent_of_their_mean_size": 29.0}, "LDA against r²SCAN+rVV10": {"on_each_member's_sign": {"agree": 6, "disagree": 0}, "on_each_pair's_order": {"agree": 11, "disagree": 0, "too_close_to_tell": 4}, "mean_difference": -0.483, "mean_absolute_difference_as_percent_of_the_mean_size": 22.3, "mean_absolute_difference_in_changes_between_members_as_percent_of_their_mean_size": 51.3}}}, {"quantity": "1000 over the mean static permittivity", "methods_and_checks": ["DFT in VASP at 0 K, in small ordered cells, from structures that the learned potential PET-MAD proposed. Each functional has its own relaxations. A ferroelectric cell's permittivity is that of one frozen domain. So a dopant or strain that makes it more polar can lower it here, and yet raise it at room temperature, by bringing the Curie point nearer. No such permittivity has a check against measurements. Of the checks against measurements that bear on such cells, r²SCAN+rVV10 passed 1 and missed 3, as the members' records say. Undoped rutile TiO₂ is much too soft here. Its permittivity in r²SCAN+rVV10 is about 270 along a and 440 along c, against a measured 90 and 167 at room temperature, and 115 and 251 at 4 K (Samara and Peercy). So it probably turns polar too readily with strain or dopants. In PBEsol even the stress-free crystal distorts, by its vibration at (½, ½, ¼), which the real one doesn't."], "members": [{"member": "IrO₂", "note": "Its own record lists a doubt.", "r²SCAN+rVV10": 4.0, "PBEsol": 2.4, "LDA": 5.0}, {"member": "MoO₂", "r²SCAN+rVV10": 7.5, "PBEsol": 7.7, "LDA": 6.2}, {"member": "RhO₂", "note": "Its own record lists a doubt.", "r²SCAN+rVV10": 4.5, "PBEsol": 2.8, "LDA": 5.5}, {"member": "RuO₂", "note": "Its own record lists a doubt.", "r²SCAN+rVV10": 4.5, "PBEsol": 2.7, "LDA": 5.5}, {"member": "SnO₂", "note": "By formal charges, its ions' shifts give a polarisation in µC/cm² of 1.2 in r²SCAN+rVV10, 36.8 in PBEsol and 31.7 in the LDA. Its own record lists a doubt.", "r²SCAN+rVV10": 7.2, "PBEsol": 11.4, "LDA": 10.0}, {"member": "WO₂", "r²SCAN+rVV10": 9.3, "PBEsol": 10.2, "LDA": 8.6}], "agreement": {"margin": 0.3, "all methods": {"on_each_member's_sign": {"agree": 6, "disagree": 0}, "on_each_pair's_order": {"agree": 11, "disagree": 1, "too_close_to_tell": 3}}, "PBEsol against r²SCAN+rVV10": {"on_each_member's_sign": {"agree": 6, "disagree": 0}, "on_each_pair's_order": {"agree": 11, "disagree": 1, "too_close_to_tell": 3}, "mean_difference": 0.0333, "mean_absolute_difference_as_percent_of_the_mean_size": 28.1, "mean_absolute_difference_in_changes_between_members_as_percent_of_their_mean_size": 103.7}, "LDA against r²SCAN+rVV10": {"on_each_member's_sign": {"agree": 6, "disagree": 0}, "on_each_pair's_order": {"agree": 12, "disagree": 1, "too_close_to_tell": 2}, "mean_difference": 0.633, "mean_absolute_difference_as_percent_of_the_mean_size": 21.1, "mean_absolute_difference_in_changes_between_members_as_percent_of_their_mean_size": 67.0}}}, {"quantity": "the permittivity between fields of ±1 MV/cm normal to the film", "methods_and_checks": ["DFT in VASP at 0 K, in small ordered cells, from structures that the learned potential PET-MAD proposed. Each functional has its own relaxations. Of the checks against measurements that bear on such cells, r²SCAN+rVV10 passed none and missed 1, as the members' records say."], "members": [{"member": "IrO₂", "note": "Its own record lists a doubt.", "r²SCAN+rVV10": 255.0, "PBEsol": 327.0, "LDA": 223.0}, {"member": "MoO₂", "r²SCAN+rVV10": 126.0, "PBEsol": 138.0, "LDA": 161.0}, {"member": "RhO₂", "note": "Its own record lists a doubt.", "r²SCAN+rVV10": 248.0, "PBEsol": 321.0, "LDA": 217.0}, {"member": "RuO₂", "note": "Its own record lists a doubt.", "r²SCAN+rVV10": 249.0, "PBEsol": 323.0, "LDA": 218.0}, {"member": "SnO₂", "note": "Its own record lists a doubt.", "r²SCAN+rVV10": 126.0, "PBEsol": 192.0, "LDA": 178.0}, {"member": "WO₂", "r²SCAN+rVV10": 103.0, "PBEsol": 104.0, "LDA": 113.0}], "agreement": {"margin": 6.7, "all methods": {"on_each_member's_sign": {"agree": 6, "disagree": 0}, "on_each_pair's_order": {"agree": 11, "disagree": 0, "too_close_to_tell": 4}}, "PBEsol against r²SCAN+rVV10": {"on_each_member's_sign": {"agree": 6, "disagree": 0}, "on_each_pair's_order": {"agree": 11, "disagree": 0, "too_close_to_tell": 4}, "mean_difference": 49.7, "mean_absolute_difference_as_percent_of_the_mean_size": 26.9, "mean_absolute_difference_in_changes_between_members_as_percent_of_their_mean_size": 44.3}, "LDA against r²SCAN+rVV10": {"on_each_member's_sign": {"agree": 6, "disagree": 0}, "on_each_pair's_order": {"agree": 11, "disagree": 0, "too_close_to_tell": 4}, "mean_difference": 0.5, "mean_absolute_difference_as_percent_of_the_mean_size": 17.3, "mean_absolute_difference_in_changes_between_members_as_percent_of_their_mean_size": 52.7}}}, {"quantity": "the gap, in eV", "methods_and_checks": ["DFT in VASP at 0 K, in small ordered cells, from structures that the learned potential PET-MAD proposed. Each functional has its own relaxations, but for the hybrids and any G₀W₀, which are on the r²SCAN+rVV10 structures. Of the checks against measurements that bear on such cells, HSE06 passed 1 and missed none, as the members' records say."], "members": [{"member": "IrO₂", "note": "Its own record lists a doubt.", "r²SCAN+rVV10": 2.26, "PBEsol": 1.88, "LDA": 1.87, "HSE06": 3.44, "dielectric-dependent hybrid": 3.02, "G₀W₀": 3.54}, {"member": "MoO₂", "r²SCAN+rVV10": 2.46, "PBEsol": 2.13, "LDA": 2.06, "HSE06": 3.64, "dielectric-dependent hybrid": 3.38}, {"member": "RhO₂", "note": "Its own record lists a doubt.", "r²SCAN+rVV10": 2.25, "PBEsol": 1.87, "LDA": 1.85, "HSE06": 3.43, "dielectric-dependent hybrid": 3.01}, {"member": "RuO₂", "note": "Its own record lists a doubt.", "r²SCAN+rVV10": 2.25, "PBEsol": 1.87, "LDA": 1.86, "HSE06": 3.43, "dielectric-dependent hybrid": 3.02}, {"member": "SnO₂", "note": "Its own record lists a doubt.", "r²SCAN+rVV10": 2.41, "PBEsol": 2.21, "LDA": 2.14, "HSE06": 3.59, "dielectric-dependent hybrid": 3.34}, {"member": "WO₂", "r²SCAN+rVV10": 2.53, "PBEsol": 2.22, "LDA": 2.14, "HSE06": 3.71, "dielectric-dependent hybrid": 3.48}], "agreement": {"margin": 0.02, "all methods": {"on_each_member's_sign": {"agree": 6, "disagree": 0}, "on_each_pair's_order": {"agree": 10, "disagree": 1, "too_close_to_tell": 4}}, "PBEsol against r²SCAN+rVV10": {"on_each_member's_sign": {"agree": 6, "disagree": 0}, "on_each_pair's_order": {"agree": 10, "disagree": 1, "too_close_to_tell": 4}, "mean_difference": -0.33, "mean_absolute_difference_as_percent_of_the_mean_size": 14.0, "mean_absolute_difference_in_changes_between_members_as_percent_of_their_mean_size": 53.2}, "LDA against r²SCAN+rVV10": {"on_each_member's_sign": {"agree": 6, "disagree": 0}, "on_each_pair's_order": {"agree": 10, "disagree": 1, "too_close_to_tell": 4}, "mean_difference": -0.373, "mean_absolute_difference_as_percent_of_the_mean_size": 15.8, "mean_absolute_difference_in_changes_between_members_as_percent_of_their_mean_size": 31.2}, "HSE06 against r²SCAN+rVV10": {"on_each_member's_sign": {"agree": 6, "disagree": 0}, "on_each_pair's_order": {"agree": 12, "disagree": 0, "too_close_to_tell": 3}, "mean_difference": 1.18, "mean_absolute_difference_as_percent_of_the_mean_size": 50.0, "mean_absolute_difference_in_changes_between_members_as_percent_of_their_mean_size": 0.0}, "dielectric-dependent hybrid against r²SCAN+rVV10": {"on_each_member's_sign": {"agree": 6, "disagree": 0}, "on_each_pair's_order": {"agree": 12, "disagree": 0, "too_close_to_tell": 3}, "mean_difference": 0.848, "mean_absolute_difference_as_percent_of_the_mean_size": 35.9, "mean_absolute_difference_in_changes_between_members_as_percent_of_their_mean_size": 73.9}}}]}